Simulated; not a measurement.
{"formula": "CrMo2S4", "space_group": "C2/c", "property": "Bader charges", "method": {"name": "r²SCAN, with Bader's analysis of the density", "program": "our DFT code", "known_error": "In our tests on over 100 crystals, our DFT code's and VASP's mean charges of an element differed by 0.01 e in the median, and by about 0.3 e at most, in perchlorates, where our DFT code's match a calculation with all the electrons."}, "notes": ["Sites are numbered by element in the order of the structure's list, and are given only where an element's atoms differ by 0.05 e or more.", "A Bader charge is not an oxidation state: in a salt it's usually smaller, and in an alloy it also counts how the atoms share the space.", "Our own script averages the atoms' charges, and gives any maximum of the density on a bond between two like atoms of a non-metal or metalloid to those atoms.", "Electrons between the atoms, as in an electride, count as an atom's unless the density has a maximum there.", "The remaining notes are on the crystal's structure and ground state.", "A measured crystal that otherwise matches it is reported with a distortion to a lower symmetry, which the calculated one lacks.", "r²SCAN can give a metal moments that are too large, or that the real one lacks, and can choose the wrong order."], "caution": "The crystal's structure or ground state is in some doubt; see the notes after the results.", "structure": {"cell": {"a": 11.921, "b": 6.555, "c": 13.018, "beta": 113.76}, "sites": [["Cr", "4e", 0, 0.1235, 0.25], ["Cr", "4e", 0, 0.6318, 0.25], ["Mo", "8f", 0.1532, 0.1491, 0.5064], ["Mo", "8f", 0.1604, 0.3983, 0.0077], ["S", "8f", 0.0039, 0.1302, 0.606], ["S", "8f", 0.0111, 0.3824, 0.1133], ["S", "8f", 0.2167, 0.1279, 0.3545], ["S", "8f", 0.2338, 0.3777, 0.8655]], "relaxed_in": "r²SCAN", "starting_structure": "a measured one from the Crystallography Open Database"}, "values": {"mean_charges_e": {"Cr": 1.25, "Mo": 1.21, "S": -0.92}, "charges_of_unlike_sites_e": {"S1": -1.02, "S2": -0.97, "S3": -0.84, "S4": -0.84}, "mean_basin_volumes_Å3": {"Cr": 10.5, "Mo": 12.8, "S": 20.1}}, "ground_state": {"method": "r²SCAN", "program": "our DFT code", "energy_above_hull_meV_per_atom": 15, "magnetic_order": "antiferromagnetic"}, "notes_on_the_results": {"notes": ["The remaining notes are on the crystal's structure and ground state.", "The crystal's relaxation began in space group Cc with 28 atoms in the primitive cell, and ended within 0.03 Å of the higher symmetry of space group C2/c.", "The ground state's bands, in r²SCAN, touch or overlap only slightly, and that functional can close a real gap."]}, "run_times": {"this_property": ["Our DFT code, r²SCAN single point with Bader charges (56 atoms, 120 k-points, spin-polarised): 12 min on 16 vCPUs (AMD EPYC)."]}}